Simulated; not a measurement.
{"formula": "BaCu2Se2", "space_group": "I4/mmm", "property": "band gap", "method": {"name": "HSE06, without phonons or spin–orbit coupling, but for the values that name the coupling", "program": "dft", "known_error": "In our tests on 80 compounds of Cu or Ag, HSE06 missed the measured gap by 0.35 eV on average, and was usually too narrow."}, "notes": ["The remaining notes are on the crystal's structure and ground state.", "A real form can lie above another if it is made at high pressure or temperature. DFT can also misrank two forms, as r²SCAN puts rutile above anatase, and hcp Co above bcc."], "structure": {"cell": {"a": 4.038, "c": 13.185}, "sites": [["Ba", "2a", 0, 0, 0], ["Cu", "4d", 0, 0.5, 0.25], ["Se", "4e", 0, 0, 0.3621]], "relaxed_in": "r²SCAN", "starting_structure": "a measured one from the Crystallography Open Database"}, "values": {"band_gap_eV": 1.22, "gap_type": "direct", "valence_top_at": "Γ", "conduction_bottom_at": "Γ", "least_direct_gap_eV": 1.22, "band_gap_with_spin_orbit_eV": 1.16}, "measured": ["Measured on Ba(CuSe)2 (Pnma): band gap 1.63 eV (diffuse reflectance).", "Measured on Ba(CuSe)2 (Pnma): band gap 1.8 eV (powder, 295 K, diffuse reflectance).", "Measured on BaCu2Se2 (Pnma): optical gap 1.8 eV (roughly, at room temperature, by optical transmission and diffuse reflectance, on a polycrystal)."], "ground_state": {"method": "r²SCAN", "program": "dft", "energy_above_hull_meV_per_atom": 28, "band_gap_eV": 0.69, "magnetic_order": "none"}, "notes_on_the_results": {"notes": ["The gap with spin–orbit coupling is HSE06's, less the 0.06 eV that the coupling takes from the gap in r²SCAN on this structure.", "The remaining notes are on the crystal's structure and ground state.", "Another structure of this formula, a measured one (COD 1521194) in space group Pnma, lies 27 meV per atom below the crystal."]}, "run_times": {"this_property": ["HSE06 single point with band energies (5 atoms, 147 k-points, bands at 2 k-points): 14 s on 16 vCPUs (AMD EPYC).", "r²SCAN+SOC single point with band energies (5 atoms, 147 k-points, with a search for the band edges over many further k-points): 8 s on 16 vCPUs (AMD EPYC).", "Together these used 5.9 vCPU-minutes.", "Of these, the runs added for a study of the band edges with spin–orbit coupling (methods run: r²SCAN+SOC) used 2.1 vCPU-minutes.", "A calculation may also rest on runs that weren't added for it."]}}